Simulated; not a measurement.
{"formula": "K2GaNpO6", "space_group": "Fm-3m", "property": "spin–orbit splittings at the band edges", "method": {"name": "r²SCAN with spin–orbit coupling", "program": "dft", "known_error": "In our tests on 11 semiconductors with no atom heavier than tellurium, r²SCAN's split-off energies were typically 5% under the measured ones (in Carrier and Wei, arXiv:cond-mat/0403409), while its gaps are usually too narrow, and its spin splittings have had only one test against measurement (Sakano et al., arXiv:1205.3005)."}, "notes": ["The bands, and so the gap, were made self-consistent with spin–orbit coupling, with no atom moved.", "The crystal has an inversion, which with time reversal keeps every level twofold, so no band's spins are split.", "The remaining notes are on the crystal's structure and ground state.", "Where empty 5f levels set the gap, that in r²SCAN can be far narrower than a hybrid functional's, and we haven't tested it against measurement.", "With spin–orbit coupling a gap in r²SCAN is usually too narrow, so it needn't be nearer the real one than the gap without."], "structure": {"cell": {"a": 8.052}, "sites": [["K", "8c", 0.25, 0.25, 0.25], ["Ga", "4a", 0, 0, 0], ["Np", "4b", 0.5, 0.5, 0.5], ["O", "24e", 0.2491, 0, 0]], "relaxed_in": "r²SCAN", "starting_structure": "a calculated one from the Alexandria database"}, "values": {"r²SCAN_gap_without_the_coupling_eV": 1.13, "r²SCAN_gap_with_the_coupling_eV": 0.81, "valence_top_at": "L", "conduction_bottom_at": "X", "valence_spin_splitting_meV": 0, "valence_spin_splitting_coefficient_α_eV_Å": 0, "conduction_spin_splitting_meV": 0, "conduction_spin_splitting_coefficient_α_eV_Å": 0}, "ground_state": {"method": "r²SCAN", "program": "dft", "energy_above_hull_meV_per_atom": 81, "magnetic_order": "none"}, "notes_on_the_results": {"notes": ["Without the coupling, neither edge is a threefold level that lies clear of the other bands, so no split-off energy is given."]}, "run_times": {"this_property": ["r²SCAN+SOC single point with band energies (10 atoms, 4×4×4 k-mesh, with a search for the band edges over many further k-points): 27 s on 16 vCPUs (Intel Xeon)."]}}